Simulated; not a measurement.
{"formula": "HfZr2Ni4Si4", "space_group": "Immm", "property": "plasma frequency and Fermi velocity", "method": {"name": "r²SCAN", "program": "The DFT code and BoltzTraP2 26.3.1", "known_error": "In our tests on 28 metals, its plasma frequencies missed the measured ones by 13% in the median and were mostly too high, most of all in the magnets Fe and FeSn, at 1.7 and 2.6 times the measured."}, "notes": ["BoltzTraP2 interpolated the bands from 15568 irreducible k-points. The sums over the Fermi surface are at 300 K, without spin–orbit coupling. The plasma frequency is Drude's, unscreened. All electrons are taken to have one mean free path λ, which isn't calculated. Correlations that make electrons heavier are left out."], "values": {"plasma_frequency_eV": 1.99, "rms_fermi_velocity_1e5_m_per_s": 2.94, "resistivity_times_mean_free_path_1e-16_ohm_m2": 45.9, "lowest_plasma_frequency_eV": 1.26, "highest_plasma_frequency_eV": 2.37, "resistivity_times_mean_free_path_along_best_axis_1e-16_ohm_m2": 35.7, "resistivity_times_mean_free_path_along_worst_axis_1e-16_ohm_m2": 76.6}, "structure": {"cell": {"a": 3.853, "b": 6.34, "c": 12.659}, "sites": [["Hf", "2a", 0, 0, 0], ["Zr", "4j", 0.5, 0, 0.3734], ["Ni", "8l", 0, 0.3015, 0.3237], ["Si", "4h", 0, 0.1958, 0.5], ["Si", "4i", 0, 0, 0.2135]], "relaxed_in": "r²SCAN", "starting_structure": "a calculated one from the Open Quantum Materials Database"}, "ground_state": {"method": "r²SCAN", "program": "dft", "energy_above_hull_meV_per_atom": 23, "magnetic_order": "none"}, "notes_on_the_results": {"notes": ["The plasma frequency is 2.37 eV along a, 2.16 along b and 1.26 along c, with a root mean square of 1.99. On their own k-mesh, these sums have 0.25 states per eV and atom at the Fermi level.", "The resistivity times λ is 35.7 × 10⁻¹⁶ Ω m² along a, 41.3 along b and 76.6 along c, with a harmonic mean of 45.9."]}, "run_times": {"this_property": ["r²SCAN single point with band energies, 27 runs (11 atoms, 288 k-points): from 7 s (bands at 249 k-points) to 38 s (bands at 1,298 k-points) on 16 vCPUs (AMD EPYC), summing to 9.9 min.", "BoltzTraP2, band interpolation and Boltzmann transport, 4 runs (11 atoms): from 3 s (5 bands, 93 irreducible k-points) to 22 s (6 bands, 1,737 irreducible k-points) on 4 vCPUs (AMD EPYC), summing to 34 s.", "BoltzTraP2, band interpolation and Boltzmann transport, 2 runs (11 atoms, 6 bands): 93 s (5,617 irreducible k-points) and 18 min (15,568 irreducible k-points) on 32 vCPUs.", "Together these used 13 vCPU-hours."]}}